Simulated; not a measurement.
{"formula": "Ag6Cu6Sb4SeS12", "space_group": "I-43m", "property": "Bader charges", "method": {"name": "r²SCAN, with Bader's analysis of the density", "program": "our DFT code", "known_error": "In our tests on over 100 crystals, our DFT code's and VASP's mean charges of an element differed by 0.01 e in the median, and by about 0.3 e at most, in perchlorates, where our DFT code's match a calculation with all the electrons."}, "notes": ["A Bader charge is not an oxidation state: in a salt it's usually smaller, and in an alloy it also counts how the atoms share the space.", "Our own script averages the atoms' charges, and gives any maximum of the density on a bond between two like atoms of a non-metal or metalloid to those atoms.", "Electrons between the atoms, as in an electride, count as an atom's unless the density has a maximum there.", "The values leave out spin–orbit coupling."], "caution": "The crystal's structure or ground state is in some doubt; see the notes after the results.", "structure": {"cell": {"a": 10.732}, "sites": [["Ag", "12e", 0.2408, 0, 0], ["Cu", "12d", 0.25, 0.5, 0], ["Sb", "8c", 0.2248, 0.2248, 0.2248], ["Se", "2a", 0, 0, 0], ["S", "24g", 0.1297, 0.1297, 0.6209]], "relaxed_in": "r²SCAN", "starting_structure": "a calculated one from the Open Quantum Materials Database"}, "values": {"mean_charges_e": {"Ag": 0.36, "Cu": 0.6, "Sb": 1.11, "Se": -0.65, "S": -0.79}, "mean_basin_volumes_Å3": {"Ag": 21.6, "Cu": 13.5, "Sb": 24.3, "Se": 22.5, "S": 24.0}}, "ground_state": {"method": "r²SCAN", "program": "our DFT code", "energy_above_hull_meV_per_atom": 26, "magnetic_order": "ferromagnetic"}, "notes_on_the_results": {"notes": ["The remaining notes are on the crystal's structure and ground state.", "DFT often gives a metal weak moments that the real one lacks, so this one's may not be real.", "The Cu ions lie on a symmetry axis and, by a rough count from the net moment, may have their d level partly filled. Uniform strains that split it led to no clearly lower state, but no run started from a Jahn–Teller distortion that alternates from ion to ion. So r²SCAN could have missed a gap that needs such a distortion, or an order of the orbitals or charges.", "The ground state's Fermi level lies about 0.3 eV below a gap of about 1.0 eV, with 2 holes between them for every 29 atoms."]}, "run_times": {"this_property": ["Our DFT code, r²SCAN single point with Bader charges (29 atoms, 6×6×6 k-mesh, spin-polarised): 2.8 min on 16 vCPUs (Intel Xeon)."]}}